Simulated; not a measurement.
{"formula": "TiCoRhSi", "space_group": "F-43m", "property": "relaxed structure and formation energy", "method": {"name": "r²SCAN", "program": "dft", "known_error": "On magnetic metals in our tests, it missed measured formation enthalpies by 0.08 eV per atom and volumes by 2% on average. Its competing phases and elements may have used any of our builds. Put on one zero, their energies agreed within 0.13 meV per atom in nine of ten, but about one magnetic run in fifty ended in another state."}, "notes": ["A learned potential took the relaxation's first steps, and DFT finished it. No distortion of lower symmetry was looked for, except any that an order of spins or orbitals brings, so the crystal may be unstable against one.", "The hull is built from a list of measured and predicted phases of these elements, in the same method. Most of those were relaxed by a learned potential and then loosely by DFT, which in a few left the potential's cell as it was.", "In our tests the cohesive energies of 22 transition metals missed by 0.4 eV per atom on average, and a compound carries its elements' errors in proportion.", "Our list of phases has no other structure of this formula, so none was compared.", "r²SCAN puts the magnetic metals Cr, Fe and Co too low in energy beside many of their compounds, so one that has been made can seem unstable, most of all where that element is among its competing phases. In our tests, the formation energies of CoSb, Co₂P, Zr₂Co, HfCo₂, FeGe, FeSi and Cr₃Si lay about 0.1 to 0.2 eV per atom above measured ones, but those of Pt's alloys with Cr or Fe (CrPt₃, FePt, FePt₃ and Fe₃Pt) lay about as far below.", "r²SCAN can give a metal moments that are too large, or that the real one lacks, and can choose the wrong order."], "caution": "Some of these results are doubtful; see the notes after them.", "values": {"formation_energy_eV_per_atom": -0.785, "energy_above_hull_meV_per_atom": 40, "cohesive_energy_eV_per_atom": 5.67, "band_gap_eV": 0.0, "states_at_fermi_level_per_eV_per_atom": 0.11, "unenhanced_sommerfeld_coefficient_mJ_per_K2_per_mol_of_atoms": 0.27, "density_g_per_cm3": 7.67, "volume_Å3_per_atom": 12.87, "magnetic_order": "ferromagnetic", "kind_of_order_is_decided_in_this_method": true, "net_moment_μB_per_formula_unit": 2.0, "dimensions_of_bonding": 3, "is_polar": false, "nearest_neighbours_Å": {"Co–Si": 2.56, "Ti–Co": 2.56, "Ti–Rh": 2.56}, "neighbours": {"Ti": "4 Rh at 2.56 Å, 4 Co at 2.56 Å and 6 Si at 2.95 Å", "Co": "4 Ti at 2.56 Å, 4 Si at 2.56 Å and 6 Rh at 2.95 Å", "Rh": "4 Ti at 2.56 Å, 4 Si at 2.56 Å and 6 Co at 2.95 Å", "Si": "4 Co at 2.56 Å, 4 Rh at 2.56 Å and 6 Ti at 2.95 Å"}, "lowest_mixture_of_other_formulas": [{"formula": "Co2TiSi", "space_group": "Fm-3m", "share_of_atoms": 0.5, "formation_energy_eV_per_atom": -0.685, "structure_is_from": "the Materials Project"}, {"formula": "Ti2Rh5Si", "space_group": "Pbam", "share_of_atoms": 0.222, "formation_energy_eV_per_atom": -0.942, "structure_is_from": "Alexandria"}, {"formula": "TiRhSi", "space_group": "Pnma", "share_of_atoms": 0.208, "formation_energy_eV_per_atom": -1.026, "structure_is_from": "the Materials Project"}, {"formula": "Rh3Si2", "space_group": "P-3m1", "share_of_atoms": 0.069, "formation_energy_eV_per_atom": -0.858, "structure_is_from": "the Materials Project"}], "energy_above_that_mixture_meV_per_atom": 40}, "structure": {"cell": {"a": 5.906}, "sites": [["Ti", "4a", 0, 0, 0], ["Co", "4c", 0.25, 0.25, 0.25], ["Rh", "4d", 0.75, 0.75, 0.75], ["Si", "4b", 0.5, 0.5, 0.5]], "relaxed_in": "r²SCAN", "before_relaxation": {"source": "a calculated one from the Alexandria database", "space_group": "I-4m2", "cell": {"a": 3.875, "c": 6.871}, "sites": [["Ti", "2a", 0, 0, 0], ["Co", "2c", 0, 0.5, 0.25], ["Rh", "2d", 0, 0.5, 0.75], ["Si", "2b", 0, 0, 0.5]]}}, "notes_on_the_results": {"notes": ["The states at the Fermi level are averaged over about 0.1 eV. Its bands overlap so little that this average may be what gives it most of them, so they and the Sommerfeld coefficient are only rough.", "The crystal's relaxation moved far from the starting structure.", "The crystal's relaxation began in space group I-4m2 with 4 atoms in the primitive cell, and ended within 0.03 Å of the higher symmetry of space group F-43m.", "The formation energy is relative to ω-Ti (lower in r²SCAN than its usual form), ferromagnetic fcc Co (lower in r²SCAN than its usual form), fcc Rh and diamond Si.", "It has no gap, as the valence and conduction bands overlap, by at least 0.09 eV."]}, "run_times": {"relaxation_and_ground_state": ["The learned potential PET-OMat, first guess at the structure, which DFT may not use (4 atoms): 7 s on 4 vCPUs (Intel Xeon).", "r²SCAN single point, 16 runs: from 5 s (4 atoms, 600 k-points, light settings) to 66 s (8 atoms, 300 k-points, spin-polarised, light settings) on 4 vCPUs, summing to 7.0 min.", "r²SCAN single point (8 atoms, 2,250 k-points, spin-polarised): 47 s on 16 vCPUs (Intel Xeon).", "r²SCAN relaxation, 2 runs (4 atoms, 5 steps): 9 s (800 k-points) and 11 s (432 k-points) on 4 vCPUs.", "r²SCAN relaxation, 6 runs: from 5 s (8 atoms, 392 k-points, spin-polarised, 2 steps) to 41 s (8 atoms, 2,250 k-points, spin-polarised, 11 steps) on 16 vCPUs, summing to 1.8 min.", "r²SCAN single point with band energies, 4 runs (4 atoms, 16×16×16 k-mesh, spin-polarised): from 20 s (bands at 16 k-points) to 36 s (bands at 145 k-points) on 4 vCPUs (Intel Xeon), summing to 1.7 min.", "r²SCAN single point with band energies (4 atoms, 16×16×16 k-mesh, bands at 414 k-points, spin-polarised): 15 s on 16 vCPUs (Intel Xeon).", "Together these used 81 vCPU-minutes."]}}